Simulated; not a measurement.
{"material": "amorphous SiO₂/largely crystalline HfO₂ with an oxide layer of 75% Ta and 25% Sr", "family": "dipole layers between amorphous silica and largely crystalline hafnia", "design": {"dopant": "Ta", "codopant": "Sr", "share": 25}, "added_cations_1e14_per_cm2": {"Sr": 1.81, "Ta": 5.44}, "method": "Learned potentials made this structure. NEP89 quenched the two films, and PET-MAD relaxed them, and then, with every mass set to 25 u, melted the middle of the stack at 5000 K, held it at 3200 K for 4.5 ps, cooled it to 1400 K in 9 ps and then to 100 K, and relaxed it. r²SCAN at 500 eV (PAW, Γ point, dipole correction) then relaxed it for up to 12 steps, towards 0.12 eV/Å. Atoms tagged 0 stayed where the potentials put them, and those tagged 2 moved as one body. The undoped stacks' and crystalline oxides' values were calculated beforehand in the DFT code, with the same PAW files. A threshold shift is the vacuum step of a blank, which is the same stack with a layer of HfO₂, less this stack's.", "check_against_measurements": "This method missed its check: for six elements, differences between mean shifts were 0.32 V off, where 0.25 was allowed and predicting no change gives 0.44. That supports a large change's direction, and not its size. The other quantities are unchecked. Measured with Sr alone, in other stacks: the most negative of five caps of unknown dose (Kirsch et al., Applied Physics Letters, 2008), whose shifts were 0.25 to 0.6 V in size (Sivasubramani et al., VLSI Symposium 2007).", "limits": "There is no silicon channel, gate metal or fixed charge, and the layer was put at the interface by hand. The potentials have no explicit long-range electrostatics. PET-MAD's energies favour large dipoles more than r²SCAN's do, so it probably exaggerates differences between layers. The slab's free faces can set its gap. The melt's height is fixed by an assumed volume for each oxide, which the added thickness mostly repeats.", "note": "This is one small glass. Its step scatters from glass to glass by 0.6 to 1.2 V, depending on the layer, so only the mean of many is a prediction. A state's shares are as the DFT code divides it among the atoms, and another division would give other shares.", "zero_of_the_shifts": "The blank only adds HfO₂ to HfO₂, which should shift nothing, yet its vacuum step lies 0.26 ± 0.05 V from that of the stack with no layer, for an unknown cause. So the zero of these shifts is unsure by about that much, and those from the blank were mostly more negative than the measured ones.", "threshold_shift_of_all_cells_V": {"mean": -0.465, "standard_error": 0.065, "cells": 127, "mean_from_the_stack_with_no_layer": -0.205}, "r2SCAN": {"vacuum_step_hafnia_less_silica_eV": -1.502, "slab_gap_eV": 3.265, "highest_filled_state_shares": {"O": 0.94, "Si": 0.03, "Hf": 0.01, "Ta": 0.0, "Sr": 0.01}, "lowest_empty_state_shares": {"O": 0.39, "Si": 0.0, "Hf": 0.16, "Ta": 0.44, "Sr": 0.0}, "threshold_shift_V": 0.4, "largest_force_left_eV_per_angstrom": 1.063, "dopants": {"Sr": {"effective_coordination_number": 4.96, "oxygen_bond_angstrom": 2.513, "share_of_its_oxygens_on_Si": 0.18, "share_of_its_oxygens_on_Hf": 0.55}, "Ta": {"effective_coordination_number": 5.09, "oxygen_bond_angstrom": 1.954, "share_of_its_oxygens_on_Si": 0.28, "share_of_its_oxygens_on_Hf": 0.56}}, "Si_O_Si_bridges": 43, "oxygens_on_one_Si": 10, "O_O_bonds": 0}, "structure_from_the_learned_potentials": {"cell_angstrom": [10.5, 10.5, 29.0], "elements": "O Si O Si O O Si Si O Si O Si O O O O Si O O O O Si Si O O O Si O O O O O Si O O O O Si O O O O Si O O Si Si Si O O O Si O O Si O O O O O O Si Si O O O O O Si Si Si Si O O O O O Hf O Hf O Hf O O O O Hf O O O Hf O O O Hf Hf O O O O O Hf O O O Hf O O O O O Hf Hf Hf Hf Hf Hf O O Hf O O O O Hf Hf O Hf O O Hf O Hf O O O O Hf Hf Hf O O O O Ta O O O O Ta O O O Ta Sr Ta O O Sr O O Ta O O O Ta O O O", "tags": "1100011110000011101010000110011010101000100101000000110010011111111111001212111211112212122112111112212212221221121221222122121222221111221212111111111111111111111111111", "positions_angstrom": [[10.143, 9.878, 11.306], [6.788, 6.704, 12.024], [5.775, 4.204, 5.272], [0.482, 7.724, 5.916], [7.397, 4.171, 7.282], [3.078, 3.859, 9.726], [6.711, 1.081, 10.286], [3.112, 9.053, 9.62], [3.32, 7.357, 13.611], [7.151, 4.893, 5.835], [1.87, 5.605, 8.151], [2.647, 4.184, 8.161], [4.549, 8.046, 6.173], [10.038, 4.964, 7.147], [10.07, 1.98, 12.122], [5.72, 6.204, 10.845], [5.709, 7.183, 9.587], [0.224, 9.252, 5.371], [7.25, 7.824, 9.586], [6.677, 8.81, 7.286], [6.874, 2.436, 9.387], [1.114, 0.074, 5.824], [10.056, 5.0, 5.516], [2.691, 8.866, 8.077], [0.391, 0.531, 7.192], [1.908, 8.56, 10.598], [0.713, 8.719, 11.693], [0.072, 7.45, 7.491], [1.223, 1.496, 5.042], [10.159, 5.896, 9.637], [7.931, 0.845, 11.357], [8.544, 4.627, 5.011], [3.8, 0.785, 11.395], [0.797, 4.043, 5.035], [10.055, 0.654, 15.363], [3.434, 2.932, 5.327], [6.753, 10.338, 9.29], [5.918, 7.465, 6.804], [4.088, 4.281, 7.426], [10.306, 6.548, 5.033], [7.898, 3.3, 13.025], [8.363, 1.619, 7.377], [0.286, 5.98, 8.172], [6.643, 8.214, 12.403], [2.669, 10.062, 5.877], [9.551, 0.866, 11.071], [9.507, 0.617, 7.999], [7.537, 9.067, 8.632], [5.611, 6.534, 8.097], [2.092, 7.518, 5.864], [8.942, 9.605, 8.104], [4.738, 3.371, 6.229], [8.222, 6.211, 11.458], [9.807, 1.204, 9.505], [7.131, 2.637, 7.767], [1.788, 3.089, 7.289], [6.278, 4.36, 15.378], [5.706, 2.26, 7.0], [6.842, 6.506, 5.867], [1.333, 5.794, 14.196], [3.038, 2.194, 11.67], [9.581, 3.36, 12.864], [2.748, 5.773, 13.49], [4.507, 8.253, 9.817], [2.735, 5.003, 12.051], [3.334, 0.123, 9.987], [5.42, 1.045, 11.27], [3.573, 10.217, 12.592], [3.481, 3.74, 11.31], [9.766, 5.987, 11.209], [1.808, 2.898, 5.651], [3.081, 8.616, 6.511], [0.268, 5.489, 18.306], [2.053, 8.942, 23.985], [8.918, 4.268, 16.708], [5.554, 8.94, 23.98], [0.672, 8.165, 17.991], [0.215, 4.963, 15.666], [7.035, 8.805, 15.658], [3.804, 2.542, 23.547], [5.468, 6.47, 16.421], [3.9, 1.095, 19.821], [7.484, 9.789, 18.333], [5.87, 2.127, 19.443], [3.806, 4.012, 22.156], [7.306, 4.01, 22.165], [5.367, 3.906, 18.926], [2.062, 6.499, 23.929], [8.878, 5.068, 20.286], [0.303, 4.014, 22.168], [7.303, 2.538, 23.551], [9.159, 7.66, 19.966], [7.674, 7.217, 17.73], [9.053, 6.498, 23.936], [4.006, 6.868, 19.804], [0.185, 1.166, 19.84], [5.468, 2.059, 14.39], [3.957, 8.208, 17.664], [2.094, 5.526, 20.198], [2.057, 3.69, 23.977], [7.308, 1.285, 21.965], [6.117, 8.715, 17.335], [3.812, 6.54, 21.97], [0.296, 1.288, 21.97], [6.493, 5.686, 13.268], [5.556, 5.129, 22.453], [0.301, 9.26, 22.171], [7.307, 6.538, 21.974], [0.572, 3.104, 19.498], [3.802, 9.26, 22.164], [9.052, 3.689, 23.985], [7.588, 5.747, 16.34], [2.003, 4.305, 18.546], [3.805, 7.791, 23.557], [0.489, 7.026, 19.698], [0.303, 7.793, 23.564], [9.054, 5.13, 22.46], [2.015, 0.358, 20.332], [5.555, 1.246, 23.917], [7.304, 7.79, 23.561], [3.803, 1.285, 21.965], [9.153, 10.496, 20.404], [7.306, 9.257, 22.166], [5.555, 6.496, 23.93], [7.508, 6.617, 19.738], [0.302, 2.542, 23.555], [5.466, 10.395, 20.352], [5.555, 10.374, 22.448], [0.306, 6.541, 21.979], [9.052, 8.941, 23.989], [2.052, 10.377, 22.453], [5.551, 3.688, 23.977], [9.265, 3.945, 18.668], [3.954, 5.397, 18.314], [5.766, 7.707, 19.497], [3.408, 3.004, 19.334], [2.052, 1.25, 23.921], [9.052, 10.377, 22.454], [7.336, 0.652, 19.694], [2.057, 5.13, 22.454], [2.034, 9.18, 15.867], [9.05, 1.247, 23.928], [2.391, 8.122, 19.708], [5.486, 5.269, 20.381], [0.865, 1.389, 16.324], [2.342, 5.049, 16.528], [4.598, 3.236, 16.901], [4.367, 10.056, 14.969], [8.746, 2.051, 19.007], [2.896, 9.13, 14.097], [7.123, 4.792, 18.346], [1.231, 9.162, 13.176], [5.009, 3.743, 11.963], [6.157, 3.848, 13.518], [6.606, 10.087, 13.627], [4.292, 5.041, 16.207], [5.681, 0.451, 16.946], [3.909, 4.925, 14.328], [9.347, 8.897, 16.533], [10.093, 4.56, 11.9], [3.293, 0.317, 18.035], [4.53, 1.328, 15.866], [10.22, 3.556, 14.322], [0.66, 0.379, 17.925], [9.314, 6.432, 15.526], [2.362, 9.127, 17.835], [0.067, 7.254, 11.827], [2.58, 1.463, 15.513], [0.702, 3.168, 16.939]]}, "structure_after_r2SCAN": {"cell_angstrom": [10.5, 10.5, 29.0], "elements": "O Si O Si O O Si Si O Si O Si O O O O Si O O O O Si Si O O O Si O O O O O Si O O O O Si O O O O Si O O Si Si Si O O O Si O O Si O O O O O O Si Si O O O O O Si Si Si Si O O O O O Hf O Hf O Hf O O O O Hf O O O Hf O O O Hf Hf O O O O O Hf O O O Hf O O O O O Hf Hf Hf Hf Hf Hf O O Hf O O O O Hf Hf O Hf O O Hf O Hf O O O O Hf Hf Hf O O O O Ta O O O O Ta O O O Ta Sr Ta O O Sr O O Ta O O O Ta O O O", "tags": "1100011110000011101010000110011010101000100101000000110010011111111111001212111211112212122112111112212212221221121221222122121222221111221212111111111111111111111111111", "positions_angstrom": [[10.104, 9.795, 11.228], [6.901, 6.645, 12.002], [5.775, 4.204, 5.272], [0.482, 7.724, 5.916], [7.397, 4.171, 7.282], [3.122, 3.737, 9.654], [6.733, 1.078, 10.268], [3.132, 9.067, 9.61], [3.378, 7.356, 13.376], [7.151, 4.893, 5.835], [1.87, 5.605, 8.151], [2.647, 4.184, 8.161], [4.549, 8.046, 6.173], [10.038, 4.964, 7.147], [10.186, 1.888, 12.033], [5.75, 6.213, 10.876], [5.72, 7.18, 9.598], [0.224, 9.252, 5.371], [7.262, 7.816, 9.575], [6.677, 8.81, 7.286], [6.887, 2.442, 9.385], [1.114, 0.074, 5.824], [10.056, 5.0, 5.516], [2.691, 8.866, 8.077], [0.391, 0.531, 7.192], [1.915, 8.57, 10.568], [0.71, 8.68, 11.652], [0.072, 7.45, 7.491], [1.223, 1.496, 5.042], [10.203, 5.791, 9.635], [7.966, 0.842, 11.324], [8.544, 4.627, 5.011], [3.833, 0.775, 11.362], [0.797, 4.043, 5.035], [9.941, 0.536, 14.975], [3.434, 2.932, 5.327], [6.756, 10.34, 9.272], [5.918, 7.465, 6.804], [4.088, 4.281, 7.426], [10.306, 6.548, 5.033], [8.067, 3.199, 13.073], [8.363, 1.619, 7.377], [0.286, 5.98, 8.172], [6.837, 8.164, 12.354], [2.669, 10.062, 5.877], [9.579, 0.802, 11.019], [9.507, 0.617, 7.999], [7.537, 9.067, 8.632], [5.611, 6.534, 8.097], [2.092, 7.518, 5.864], [8.942, 9.605, 8.104], [4.738, 3.371, 6.229], [8.258, 6.073, 11.338], [9.834, 1.205, 9.482], [7.131, 2.637, 7.767], [1.788, 3.089, 7.289], [6.331, 4.29, 15.246], [5.706, 2.26, 7.0], [6.842, 6.506, 5.867], [1.458, 5.71, 13.934], [3.135, 2.208, 11.683], [9.736, 3.224, 12.841], [2.874, 5.78, 13.244], [4.518, 8.249, 9.826], [2.871, 5.035, 11.808], [3.37, 0.148, 9.93], [5.454, 1.036, 11.244], [3.571, 10.164, 12.48], [3.601, 3.71, 11.208], [9.822, 5.907, 11.201], [1.808, 2.898, 5.651], [3.081, 8.616, 6.511], [0.456, 5.376, 17.728], [2.296, 8.658, 23.474], [8.957, 4.411, 16.151], [5.796, 8.656, 23.47], [0.728, 8.21, 17.802], [0.387, 5.004, 15.459], [7.2, 8.299, 15.359], [4.047, 2.258, 23.036], [5.468, 6.505, 16.104], [4.208, 0.942, 19.323], [7.688, 9.57, 17.871], [6.076, 1.929, 19.025], [4.049, 3.728, 21.645], [7.549, 3.726, 21.654], [5.584, 3.709, 18.466], [2.305, 6.215, 23.418], [9.29, 4.894, 19.786], [0.546, 3.731, 21.658], [7.546, 2.254, 23.041], [9.268, 7.458, 19.573], [7.812, 6.927, 17.332], [9.296, 6.214, 23.426], [4.162, 6.729, 19.349], [0.359, 1.016, 19.271], [5.497, 2.06, 14.167], [4.045, 8.29, 17.694], [2.261, 5.268, 19.743], [2.3, 3.406, 23.466], [7.55, 1.001, 21.454], [6.231, 8.468, 17.073], [4.055, 6.256, 21.46], [0.539, 1.005, 21.46], [6.74, 5.653, 13.318], [5.799, 4.845, 21.942], [0.544, 8.976, 21.66], [7.549, 6.254, 21.463], [0.766, 2.932, 19.117], [4.045, 8.976, 21.653], [9.294, 3.405, 23.474], [7.699, 6.0, 15.559], [2.187, 4.043, 18.148], [4.048, 7.507, 23.047], [0.552, 6.734, 19.325], [0.546, 7.509, 23.054], [9.296, 4.846, 21.95], [2.269, -0.051, 19.57], [5.798, 0.962, 23.406], [7.547, 7.506, 23.05], [4.045, 1.001, 21.454], [9.381, 10.301, 19.891], [7.549, 8.973, 21.656], [5.798, 6.212, 23.42], [7.688, 6.306, 19.297], [0.545, 2.258, 23.044], [5.712, 10.157, 19.831], [5.798, 10.09, 21.937], [0.549, 6.257, 21.468], [9.294, 8.657, 23.478], [2.295, 10.093, 21.943], [5.794, 3.404, 23.467], [9.421, 3.785, 18.061], [4.141, 5.236, 17.918], [5.997, 7.474, 19.053], [3.618, 2.832, 19.021], [2.295, 0.966, 23.411], [9.295, 10.094, 21.944], [7.58, 0.458, 19.206], [2.3, 4.847, 21.944], [2.219, 8.964, 15.779], [9.293, 0.963, 23.417], [2.415, 7.834, 19.46], [5.682, 5.076, 19.911], [0.822, 1.447, 15.669], [2.487, 4.838, 16.17], [4.638, 3.068, 16.591], [4.482, 9.91, 14.76], [8.983, 1.848, 18.465], [2.907, 9.084, 14.001], [7.388, 4.45, 18.109], [1.199, 9.131, 13.129], [5.167, 3.733, 11.801], [6.246, 3.695, 13.399], [6.764, 10.009, 13.631], [4.45, 4.954, 15.894], [5.958, 0.27, 16.442], [4.062, 4.921, 14.022], [9.543, 8.864, 16.209], [10.175, 4.52, 11.974], [3.607, 0.436, 17.428], [4.577, 1.13, 15.705], [10.57, 3.238, 14.241], [0.909, 0.406, 17.342], [9.579, 6.546, 15.067], [2.36, 9.175, 17.827], [0.074, 7.211, 11.778], [2.541, 1.214, 14.989], [0.657, 3.09, 16.664]]}, "run_times": ["melt and quench of 2 cells with the learned potential PET-MAD, 64 runs (169 atoms): 2,132 to 3,980 s each on 4 vCPUs (AMD EPYC, Intel Xeon).", "r²SCAN relaxation, 128 runs (169 atoms): 130 to 752 s each on 16 vCPUs (AMD EPYC, Intel Xeon).", "HSE06 single point, 4 runs (169 atoms): 419 to 652 s each on 16 vCPUs (AMD EPYC)."]}